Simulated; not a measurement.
{"formula": "GaHfMoO6", "space_group": "P4_2nm", "property": "relaxed structure and formation energy", "method": {"name": "r²SCAN+U (U = 2.7 eV on Mo)", "program": "dft", "known_error": "On oxides and halides with a U in our tests, it missed measured formation enthalpies by 0.03 eV per atom and volumes by 1% on average. Its competing phases and elements may have used any of our builds. Put on one zero, their energies agreed within 0.13 meV per atom in nine of ten, but about one magnetic run in fifty ended in another state."}, "notes": ["A learned potential took the relaxation's first steps, and DFT finished it. No distortion of lower symmetry was looked for, except any that an order of spins or orbitals brings, so the crystal may be unstable against one.", "The values with spin–orbit coupling rest on a further run, with no atom moved and the spins started along c. All the others leave it out.", "The hull is built from a list of measured and predicted phases of these elements, in the same method. Most of those were relaxed by a learned potential and then loosely by DFT, which in a few left the potential's cell as it was.", "The energies of the metals with a U, and of O₂, F₂ and Cl₂, each have a shift that is fitted to measured formation enthalpies.", "A label such as O1 counts that element's sites, in the structure's order.", "Our list of phases has no other structure of this formula, so none was compared.", "The gap in r²SCAN+U may be too narrow, but a U on Mo or W can also open a gap in a crystal that is really a metal.", "r²SCAN+U can choose the wrong magnetic order, or give one to a crystal that really has none.", "A U can give moments to a compound with one d electron that really has none, as it does the metal SrVO₃, and VO₂, whose ions really pair."], "caution": "Some of these results are doubtful; see the notes after them.", "structure": {"cell": {"a": 4.652, "c": 9.336}, "sites": [["Ga", "2a", 0, 0, 0], ["Hf", "2a", 0, 0, 0.3377], ["Mo", "2a", 0, 0, 0.6685], ["O", "4c", 0.188, 0.188, 0.8335], ["O", "4c", 0.2017, 0.2017, 0.5045], ["O", "4c", 0.2075, 0.2075, 0.1618]], "relaxed_in": "r²SCAN+U (U = 2.7 eV on Mo)", "before_relaxation": {"source": "a calculated one from the Alexandria database", "space_group": "P4_2nm", "cell": {"a": 4.714, "c": 9.424}, "sites": [["Ga", "2a", 0, 0, 0], ["Hf", "2a", 0, 0, 0.3372], ["Mo", "2a", 0, 0, 0.6683], ["O", "4c", 0.1896, 0.1896, 0.8339], ["O", "4c", 0.2002, 0.2002, 0.5036], ["O", "4c", 0.2051, 0.2051, 0.1636]]}}, "values": {"formation_energy_eV_per_atom": -2.622, "energy_above_hull_meV_per_atom": 49, "band_gap_eV": 2.0, "gap_is_direct": false, "least_direct_gap_eV": 2.02, "density_g_per_cm3": 7.23, "volume_Å3_per_atom": 11.23, "magnetic_order": "antiferromagnetic", "kind_of_order_is_decided_in_this_method": true, "net_moment_μB_per_formula_unit": 0.0, "formation_energy_with_spin_orbit_eV_per_atom": -2.62, "band_gap_with_spin_orbit_eV": 1.96, "dimensions_of_bonding": 3, "is_polar": true, "nearest_neighbours_Å": {"Mo–O": 1.93, "Ga–O": 1.96, "Hf–O": 2.05}, "neighbours": {"Ga": "6 O (2 at 1.96, 2 at 1.99 and 2 at 2.04 Å) [GaO₆ octahedron, angles 77 to 99°]", "Hf": "6 O (4 at 2.05 and 2 at 2.14 Å) [HfO₆ octahedron, angles 79 to 100°]", "Mo": "6 O (2 at 1.93, 2 at 1.98 and 2 at 2.03 Å) [MoO₆ octahedron, angles 78 to 100°]", "O1": "1 Mo at 1.98 Å, 1 Ga at 1.99 Å and 1 Hf at 2.05 Å", "O2": "1 Ga at 1.96 Å, 1 Mo at 2.03 Å and 1 Hf at 2.05 Å", "O3": "1 Mo at 1.93 Å, 1 Ga at 2.04 Å and 1 Hf at 2.14 Å"}, "shortest_distances_of_other_pairs_Å": {"Hf–Mo": 3.09, "Ga–Mo": 3.09, "Ga–Hf": 3.15}, "lowest_mixture_of_other_formulas": [{"formula": "HfMo2O8", "space_group": "P-31c", "share_of_atoms": 0.306, "formation_energy_eV_per_atom": -2.453, "structure_is_from": "the Materials Project"}, {"formula": "Ga2O3", "space_group": "C2/m", "share_of_atoms": 0.278, "formation_energy_eV_per_atom": -2.176, "structure_is_from": "the Materials Project"}, {"formula": "HfO2", "space_group": "P2_1/c", "share_of_atoms": 0.25, "formation_energy_eV_per_atom": -3.9, "structure_is_from": "the Materials Project"}, {"formula": "MoO2", "space_group": "P4_2/mnm", "share_of_atoms": 0.167, "formation_energy_eV_per_atom": -2.052, "structure_is_from": "the Materials Project"}], "energy_above_that_mixture_meV_per_atom": 49}, "notes_on_the_results": {"notes": ["Through its 6 O, Ga shares edges with 1 Hf and 1 Mo, and corners with 4 Hf and 4 Mo. Through its 6 O, Hf shares edges with 1 Ga and 1 Mo, and corners with 4 Ga and 4 Mo. Through its 6 O, Mo shares edges with 1 Ga and 1 Hf, and corners with 4 Ga and 4 Hf.", "The formation energy is relative to α-Ga, hcp Hf, Mo's fitted energy and O₂'s fitted energy.", "Occupations of the d shells' natural orbitals, out of 1 for each spin, with U = 2.7 eV on Mo: Mo, majority 0.97, 0.41, 0.38, 0.34, 0.32 and minority 0.38, 0.37, 0.28 × 2, 0.16.", "The electrons with a U may settle in several states, and this is the lowest that a search found in this cell.", "The band gap is indirect, from R to M. The least direct gap lies at R."]}, "run_times": {"relaxation_and_ground_state": ["The learned potential PET-MAD, first guess at the structure, which DFT may not use (18 atoms): 13 s on 4 vCPUs (AMD EPYC).", "r²SCAN+U single point, 11 runs: from 12 s (18 atoms, 75 k-points, light settings) to 54 s (36 atoms, 32 k-points, spin-polarised, light settings) on 4 vCPUs (AMD EPYC), summing to 5.5 min.", "r²SCAN+U single point, 4 runs (spin-polarised): from 22 s (36 atoms, 32 k-points, light settings) to 25 s (18 atoms, 192 k-points) on 16 vCPUs (AMD EPYC), summing to 94 s.", "r²SCAN+U search for the lowest filling of the orbitals, 2 runs (18 atoms, spin-polarised, light settings): 17 s (16 k-points) and 2.1 min (18 k-points) on 4 vCPUs (AMD EPYC).", "r²SCAN+U relaxation (18 atoms, 75 k-points, spin-polarised, 6 steps): 18 s on 16 vCPUs (AMD EPYC).", "r²SCAN+U single point with band energies, 3 runs (18 atoms, 192 k-points, spin-polarised): from 23 s (bands at 29 k-points) to 38 s (bands at 87 k-points) on 16 vCPUs (AMD EPYC), summing to 88 s.", "r²SCAN+U single point with band energies (18 atoms, 36 k-points, bands at 14 k-points, spin-polarised): 33 s on 4 vCPUs (AMD EPYC).", "r²SCAN+U+SOC single point with band energies (18 atoms, 36 k-points, bands at 14 k-points): 61 s on 16 vCPUs (AMD EPYC).", "Together these used 1.7 vCPU-hours."]}}